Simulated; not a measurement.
{"formula": "Zr2CS", "space_group": "R3m", "property": "plasma frequency and Fermi velocity", "method": {"name": "r²SCAN", "program": "The DFT code and BoltzTraP2 26.3.1", "known_error": "In our tests on 28 metals, its plasma frequencies missed the measured ones by 13% in the median and were mostly too high, most of all in the magnets Fe and FeSn, at 1.7 and 2.6 times the measured."}, "notes": ["BoltzTraP2 interpolated the bands from 968 irreducible k-points. The sums over the Fermi surface are at 300 K, without spin–orbit coupling. The plasma frequency is Drude's, unscreened. All electrons are taken to have one mean free path λ, which isn't calculated. Correlations that make electrons heavier are left out."], "caution": "Some of these results are doubtful; see the notes after them.", "structure": {"cell": {"a": 3.41, "c": 18.464}, "sites": [["Zr", "3a", 0, 0, 0], ["Zr", "3a", 0, 0, 0.1987], ["C", "3a", 0, 0, 0.5951], ["S", "3a", 0, 0, 0.7657]], "relaxed_in": "r²SCAN", "starting_structure": "a calculated one from the Alexandria database"}, "values": {"plasma_frequency_eV": 1.36, "rms_fermi_velocity_1e5_m_per_s": 3.7, "resistivity_times_mean_free_path_1e-16_ohm_m2": 105, "lowest_plasma_frequency_eV": 1.03, "highest_plasma_frequency_eV": 1.49, "resistivity_times_mean_free_path_along_best_axis_1e-16_ohm_m2": 88.4, "resistivity_times_mean_free_path_along_worst_axis_1e-16_ohm_m2": 171}, "ground_state": {"method": "r²SCAN", "program": "dft", "energy_above_hull_meV_per_atom": 23, "magnetic_order": "none"}, "notes_on_the_results": {"notes": ["The plasma frequency is 1.49 eV in the ab plane and 1.03 along c, with a root mean square of 1.36. On their own k-mesh, these sums have 0.080 states per eV and atom at the Fermi level.", "The resistivity times λ is 88.4 × 10⁻¹⁶ Ω m² in the ab plane and 171 along c, with a harmonic mean of 105.", "In this method it has few carriers, whose number rests on a slight overlap of the bands, so these figures are only rough.", "The remaining notes are on the crystal's structure and ground state.", "The crystal lies 23 meV per atom above another structure of this formula, a measured one (COD 9008972) in space group P6_3/mmc."]}, "run_times": {"this_property": ["r²SCAN single point with band energies, 4 runs (4 atoms, 864 k-points): from 10 s (bands at 132 k-points) to 13 s (bands at 320 k-points) on 4 vCPUs, summing to 49 s.", "r²SCAN single point with band energies (4 atoms, 864 k-points, bands at 968 k-points): 9 s on 16 vCPUs (AMD EPYC).", "BoltzTraP2, band interpolation and Boltzmann transport, 3 runs (4 atoms, 3 bands): from 4 s (132 irreducible k-points) to 6 s (968 irreducible k-points) on 4 vCPUs, summing to 14 s.", "Together these used 6.6 vCPU-minutes."]}}